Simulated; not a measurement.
{"formula": "MnIr3", "space_group": "Pm-3m", "property": "plasma frequency and Fermi velocity", "method": {"name": "r²SCAN", "program": "The DFT code and BoltzTraP2 26.3.1", "known_error": "In our tests on 28 metals, its plasma frequencies missed the measured ones by 13% in the median and were mostly too high, most of all in the magnets Fe and FeSn, at 1.7 and 2.6 times the measured."}, "notes": ["BoltzTraP2 interpolated the bands from 1105 irreducible k-points. The sums over the Fermi surface are at 300 K, without spin–orbit coupling, averaged over magnetic domains. The plasma frequency is Drude's, unscreened. All electrons are taken to have one mean free path λ, which isn't calculated. Correlations that make electrons heavier are left out.", "These are the figures of the magnetic order that is given, and can change much with that order.", "The remaining notes are on the crystal's structure and ground state.", "r²SCAN can give a metal moments that are too large, or that the real one lacks, and can choose the wrong order."], "caution": "The crystal's structure or ground state is in some doubt; see the notes after the results.", "values": {"plasma_frequency_eV": 5.5, "rms_fermi_velocity_1e5_m_per_s": 4.19, "resistivity_times_mean_free_path_1e-16_ohm_m2": 7.55}, "structure": {"cell": {"a": 3.819}, "sites": [["Mn", "1a", 0, 0, 0], ["Ir", "3c", 0, 0.5, 0.5]], "relaxed_in": "r²SCAN", "starting_structure": "a calculated one from the Open Quantum Materials Database"}, "ground_state": {"method": "r²SCAN", "program": "dft", "energy_above_hull_meV_per_atom": 29, "magnetic_order": "antiferromagnetic"}, "notes_on_the_results": {"notes": ["On their own k-mesh, these sums have 0.92 states per eV and atom at the Fermi level.", "The remaining notes are on the crystal's structure and ground state.", "Another structure of this formula, one built by analogy with a form of FeIr₃, in space group I4/mmm, lies 13 meV per atom below the crystal.", "In its magnetic order, a distortion strains the crystal by up to 0.6%, which is averaged out in the structure that is given."]}, "run_times": {"this_property": ["r²SCAN single point with band energies, 8 runs (8 atoms, 810 k-points, spin-polarised): from 12 s (bands at 75 k-points) to 32 s (bands at 320 k-points) on 16 vCPUs (AMD EPYC), summing to 2.3 min.", "BoltzTraP2, band interpolation and Boltzmann transport, 4 runs (8 atoms, 18 bands): from 8 s (175 irreducible k-points) to 19 s (1,105 irreducible k-points) on 4 vCPUs (AMD EPYC), summing to 46 s.", "Together these used 40 vCPU-minutes."]}}